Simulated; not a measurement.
{"formula": "CeCoOSe2", "space_group": "C2/m", "property": "magnetic ground state among collinear orders", "method": {"name": "r²SCAN", "program": "dft", "known_error": "On compounds of Ce, Yb and the actinides in our tests, it told rightly whether a magnet has a net moment or is an antiferromagnet in 29 of 41, and gave moments to 30 of 43 that have no magnetic order. Its competing phases and elements may have used any of our builds. Put on one zero, their energies agreed within 0.13 meV per atom in nine of ten, but about one magnetic run in fifty ended in another state."}, "notes": ["The moments are spins alone, and a site's is that within a sphere whose radius is about 0.4 of its atom's shortest bond.", "A label such as Co2 counts that element's sites, in the structure's order.", "r²SCAN leaves the 4f electron of trivalent Ce at the Fermi level, which can make an insulator a metal. A partly filled 4f shell has several states in r²SCAN, and a calculation can end in one that is up to 0.1 eV per atom above the lowest.", "Plain r²SCAN's moments in the antiferromagnetic metals that we tested were about right where the measured ones are large, but 1 to 2 μB too high where those are about 2 μB or less. Plain r²SCAN also gives moments, small or large, to many metals that have no magnetic order.", "Without a U, r²SCAN can turn an insulating sulfide or selenide with moments into a metal, as r²SCAN did GaV₄S₈ in our tests, though most such metals had no gap in HSE06 either.", "The moment on Ce is the spin alone, without the orbital moment, which opposes the spin and is usually larger."], "caution": "Some of these results are doubtful; see the notes after them.", "values": {"magnetic_order": "antiferromagnetic", "kind_of_order_is_decided_in_this_method": true, "net_moment_μB_per_formula_unit": 0.0, "site_moments_μB": {"Ce": [0.57, -0.57], "Co2": [2.33, -2.33], "O": [0.05, -0.05], "Se1": [0.05, -0.05]}, "list_of_orders": [{"order": "the ground state's order (spins opposed in none of the Co2–Co2 pairs at 3.83 Å, all at 5.90 Å, all of the Ce–Ce pairs at 3.74 Å, none at 5.39 Å and none of the Ce–Co2 pairs at 3.39 Å)", "energy_meV_per_magnetic_atom": -22}, {"order": "spins opposed in none of the Co2–Co2 pairs at 3.83 Å, all at 5.90 Å, all of the Ce–Ce pairs at 3.74 Å, all at 5.39 Å and none of the Ce–Co2 pairs at 3.39 Å", "energy_meV_per_magnetic_atom": -17.5}, {"order": "spins opposed in all of the Co2–Co2 pairs at 3.83 Å, half at 5.90 Å, half of the Ce–Ce pairs at 3.74 Å, half at 5.39 Å and all of the Ce–Co2 pairs at 3.39 Å", "energy_meV_per_magnetic_atom": -14.9}, {"order": "spins opposed in none of the Co2–Co2 pairs at 3.83 Å, none at 5.90 Å, none of the Ce–Ce pairs at 3.74 Å, none at 5.39 Å and all of the Ce–Co2 pairs at 3.39 Å", "energy_meV_per_magnetic_atom": 0}]}, "structure": {"cell": {"a": 11.182, "b": 3.834, "c": 8.18, "beta": 91.07}, "sites": [["Ce", "4i", 0.2291, 0, 0.3057], ["Co", "2a", 0, 0, 0], ["Co", "2d", 0, 0.5, 0.5], ["O", "4i", 0.3261, 0, 0.5619], ["Se", "4i", 0.0472, 0, 0.711], ["Se", "4i", 0.3639, 0, 0.9748]], "relaxed_in": "r²SCAN", "starting_structure": "a calculated one, made by putting other elements into a structure from the Materials Project or the Crystallography Open Database and relaxing it with the learned potential PET-OMat"}, "ground_state": {"method": "r²SCAN", "program": "dft", "energy_above_hull_meV_per_atom": 66}, "notes_on_the_results": {"notes": ["By their coarse meshes of k-points, the list's energies can be several meV off.", "Co spins are parallel out to 3.83 Å, and opposed in all of the Co2–Co2 pairs at 5.91 Å and in none at 7.67 Å. Ce spins are opposed in all of the Ce–Ce pairs at 3.73 Å and in none at 3.83 Å.", "This is the lowest state found from 20 collinear starts. The list's distances and energies, per magnetic atom, are from rougher runs with fewer k-points, on the structure relaxed from parallel spins. With the two compared states relaxed and with the full k-points, this state lies 19.3 meV per magnetic atom below parallel spins. The list leaves out further states, from −9.9 up. The atoms that count as magnetic here are all of the Ce and half of the Co."]}}